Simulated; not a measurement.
{"formula": "CuTaO3", "space_group": "C2/m", "property": "Bader charges", "method": {"name": "r²SCAN, with Bader's analysis of the density", "program": "our DFT code", "known_error": "In our tests on over 100 crystals, our DFT code's and VASP's mean charges of an element differed by 0.01 e in the median, and by about 0.3 e at most, in perchlorates, where our DFT code's match a calculation with all the electrons."}, "notes": ["Sites are numbered by element in the order of the structure's list, and are given only where an element's atoms differ by 0.05 e or more.", "A Bader charge is not an oxidation state: in a salt it's usually smaller, and in an alloy it also counts how the atoms share the space.", "Our own script averages the atoms' charges, and gives any maximum of the density on a bond between two like atoms of a non-metal or metalloid to those atoms.", "The values leave out spin–orbit coupling.", "The remaining notes are on the crystal's structure and ground state.", "r²SCAN binds monovalent Cu in oxides too weakly against divalent Cu and the metal, by about 0.1 eV for each Cu atom in our test against measurement. So it makes Cu₂O unstable against CuO and Cu, though the real one is stable.", "r²SCAN puts Cu's and Ag's filled d levels too high, so such a compound's gap is typically 0.8 to 1.5 eV too narrow, and can close."], "caution": "The crystal's structure or ground state is in some doubt; see the notes after the results.", "values": {"mean_charges_e": {"Cu": 0.68, "Ta": 3.01, "O": -1.23}, "charges_of_unlike_sites_e": {"O1": -1.32, "O2": -1.11, "O3": -1.25, "O4": -1.21}, "mean_basin_volumes_Å3": {"Cu": 16.1, "Ta": 9.4, "O": 14.4}}, "structure": {"cell": {"a": 9.523, "b": 8.534, "c": 6.762, "beta": 90.21}, "sites": [["Cu", "4g", 0, 0.1542, 0], ["Cu", "4i", 0.2187, 0, 0.2034], ["Ta", "4h", 0, 0.2005, 0.5], ["Ta", "4i", 0.252, 0, 0.7294], ["O", "4i", 0.1287, 0, 0.4431], ["O", "4i", 0.3185, 0, 0.9793], ["O", "8j", 0.0958, 0.1631, 0.7588], ["O", "8j", 0.1312, 0.3386, 0.3915]], "relaxed_in": "r²SCAN", "starting_structure": "a calculated one from the Materials Project"}, "ground_state": {"method": "r²SCAN", "program": "our DFT code", "energy_above_hull_meV_per_atom": 42, "magnetic_order": "none"}, "notes_on_the_results": {"notes": ["The remaining notes are on the crystal's structure and ground state.", "Learned potentials relaxed some other structures of this formula and put them higher, and DFT didn't calculate them, so one may still be lower."]}, "run_times": {"this_property": ["Our DFT code, r²SCAN single point with Bader charges (20 atoms, 144 k-points): 14 s on 16 vCPUs (AMD EPYC)."]}}